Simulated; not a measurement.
{"property": "migration barrier of a dopant or an impurity", "host": "InP", "host_structure": "zinc-blende", "guest": "C", "defect": "interstitial C", "charge": 2, "unpaired_electrons": 0, "choice_of_charge": "A rough first look in r²SCAN tried the charges +4, +2, 0 and −2. This one was taken as the lowest of those over part of the gap. It needn't be the stable one at a given Fermi level.", "definition": "The highest point of the lowest path that was found on which the guest can travel without end in at least one direction, counted from the defect's lowest form (a form is a relaxed local minimum), at a fixed charge and spin. As for diffusion in equilibrium, the path needn't pass through that form, though a guest that starts there has to get out of it first. The guest may take a host atom's site while that atom stays beside it (within 3.3 Å for the lowest form, unless the path has a lower one, and about 4.7 Å on the way, or 0.3 Å more in the larger cell). It leaves out the energy to form the defect, and any trapping at others.", "method": "Plane-wave PAW DFT in our DFT code, on the host's r²SCAN lattice, with the supercell fixed and all atoms free. Forms were relaxed from many starts and joined by climbing-image elastic bands, in r²SCAN at 420 eV, in 64 sites with 2×2×2 k-points. The search then went on from its low forms and hops in 216 sites with one mean-value k-point. In all it took 131 relaxations and 86 bands in r²SCAN. r²SCAN's barrier is from single points on the deciding structures, at 520 eV with 2×2×2 k-points. HSE06's adds to each of those the change from r²SCAN to HSE06 in the 64-site cell, where both relaxed the forms and the bands. HSE06 had no search of its own. The barrier has no spin polarisation. Single points at 420 eV, with the searches' k-points, then tested the lowest form and the highest saddle against r²SCAN's triplet and, if that lay under 2.5 eV above, against a start with opposite spins. Warnings about magnetism can come from those. A charged cell has a uniform background, and no correction, which would nearly cancel in a barrier. There is no zero-point, thermal, spin–orbit or added dispersion term.", "known_errors": "Against measured barriers of interstitials, r²SCAN missed 13 in covalent semiconductors, mostly silicon, by 0.11 eV on average (at worst 0.75 too low); 5 of H, Li and He in TiO₂, SnO₂ and In₂O₃ by 0.42 eV on average (at worst 1.15 too low); and 10 loosely measured ones, most in nitrides, by 0.43 eV on average (at worst 1.15 too low). HSE06 did about as well. None was of a halogen or in HfO₂, ZrO₂ or Al₂O₃, and a measured barrier can include trapping or be along a harder direction. The search can miss a lower form or path. A second one, with other random starts and twice the effort, moved 3 of 97 barriers by over 0.1 eV. VASP, on the same structures, came within 0.02 eV of 18 r²SCAN barriers of closed-shell defects in hosts with a gap, on average, and 0.11 at worst.", "migration_barrier_eV": {"r2SCAN": 1.17, "HSE06": 1.33}, "r2SCAN_barrier_is_for_travel": "in all three dimensions", "directions": {"about": "These are r²SCAN's as relaxed, and those by extent count from form A. Directions and planes are in the conventional cell, and stand for their equivalents, which together may span more dimensions than one path does. All but the lowest had a lighter search, and so are upper bounds.", "r2SCAN_barriers_by_extent_of_travel_eV": {"in all three dimensions": 1.19}, "if_it_never_rests_on_a_host_site": {"r2SCAN_barrier_eV": 1.18, "from_a_form_whose_r2SCAN_energy_is_eV": 0.03, "which_is": "C between the sites. Nearest to the guest are 2 P at 1.74 Å and 1 In at 2.16 Å."}}, "path": {"about": "Structures and energies here are r²SCAN's as relaxed, before the final single points, and energies count from form A. A letter stands for all of a form's copies by symmetry, and a hop may be taken either way. Up to five of the lowest forms are listed, with those on the path. Other atoms than those named may lie well off their sites.", "forms": {"A": {"r2SCAN_energy_eV": 0.0, "is": "C 0.5 Å from a site of P, with a displaced P atom 1.6 Å from it. Nearest to the guest are 1 P at 1.59 Å."}, "B": {"r2SCAN_energy_eV": 0.03, "is": "C between the sites. Nearest to the guest are 2 P at 1.74 Å and 1 In at 2.16 Å."}, "C": {"r2SCAN_energy_eV": 0.08, "is": "C 0.7 Å from a site of P, with a displaced P atom 1.6 Å from it. Nearest to the guest are 1 P at 1.60 Å."}, "D": {"r2SCAN_energy_eV": 0.99, "is": "C between the sites. Nearest to the guest are 3 P at 1.89 Å."}, "E": {"r2SCAN_energy_eV": 1.05, "is": "C 0.5 Å from a site of P, with a displaced P atom 1.7 Å from it. Nearest to the guest are 1 P at 1.68 Å."}}, "hops": [{"hop": 1, "between": ["A", "B"], "largest_moves": "C by 1.7 Å and P by 1.4 Å", "r2SCAN_energies_along_it_eV": [0.0, 0.12, 0.5, 1.19, 0.33, 0.08, 0.04], "is_the_highest": true}, {"hop": 2, "between": ["A", "C"], "largest_moves": "P by 0.9 Å and C by 0.6 Å", "r2SCAN_energies_along_it_eV": [0.0, 0.01, 0.08, 0.11, 0.08]}], "a_sequence_of_hops_that_repeats": [1, 1, 2, 2], "at_the_highest_saddle": "Nearest to the guest are 1 P at 1.65 Å."}, "r2SCAN_as_relaxed_by_sites_in_the_supercell_eV": {"64": 1.21, "216": 1.19, "64, for the larger cell's form and saddle": 1.21}, "structures": {"about": "The cells are the host's r²SCAN ones. The atoms are those within 4.5 Å of the guest, in Å from it, as r²SCAN relaxed them. The saddle needn't lie beside the lowest form.", "space_group": "F-43m (216)", "conventional_cell_ang": [[5.907, 0.0, 0.0], [0.0, 5.907, 0.0], [0.0, 0.0, 5.907]], "supercell_ang": [[0.0, -17.722, 0.0], [-17.722, 0.0, 0.0], [0.0, 0.0, -17.722]], "lowest_form": ["C 0.00 0.00 0.00", "P 0.95 0.91 -0.90", "In -1.26 -1.28 1.28", "In -1.46 2.02 -2.01", "In 2.06 -1.49 -2.02", "In 2.06 2.03 1.50", "P -2.66 -2.69 -0.29", "P -2.66 0.29 2.69", "P 0.32 -2.68 2.69", "P -2.69 0.25 -3.28", "P -2.68 3.28 -0.24", "P 0.27 -2.71 -3.28", "P 0.27 3.28 2.72", "P 3.31 -2.71 -0.24", "P 3.31 0.25 2.72"], "highest_saddle": ["C 0.00 0.00 0.00", "P 1.01 0.89 -0.97", "In -0.72 -1.85 0.72", "P -1.69 0.53 1.71", "In -0.72 2.24 -2.59", "In 2.62 2.25 0.74", "In 2.45 -1.01 -2.43", "P 1.05 -2.71 2.21", "P -2.20 -2.72 -1.04", "In -3.45 1.98 0.48", "In -0.47 1.98 3.47", "P -2.05 3.56 -0.94", "P 0.95 3.57 2.07", "In -3.51 -0.97 -2.41", "In 2.43 -0.97 3.52", "P -2.00 0.49 -3.89", "P 3.90 0.49 2.02"]}, "warnings_in_any_run_including_those_set_aside": {"cutoff_below_recommended": "The cutoff of 420 eV is below the recommended 500 eV.", "neb_end_point": "The first end point has a residual force of 0.0612 eV/Å, so the barrier from this end point is underestimated.", "barrier_in_doubt": "The path is highest at an end point, so it has no barrier, to the accuracy of force_tolerance.", "lost_moment": "An atom or the cell lost its initial magnetic moment."}, "run_times": ["a first look at one charge, with several r²SCAN relaxations side by side, in our DFT code (65 atoms): 1,926 s on 16 vCPUs (AMD EPYC).", "a stretch of the search, which is many r²SCAN relaxations and elastic bands, in our DFT code, 6 runs (65 atoms): 3,347 to 6,234 s each on 16 vCPUs (AMD EPYC).", "r²SCAN single point, in our DFT code, 2 runs (65 atoms): 50 to 606 s each on 16 vCPUs (AMD EPYC).", "a stretch of the search, which is many r²SCAN relaxations and elastic bands, in our DFT code, 2 runs (217 atoms): 392 to 6,593 s each on 32 vCPUs (AMD EPYC).", "r²SCAN single point, at the higher cutoff and on the finer mesh, in our DFT code, 6 runs (217 atoms): 327 to 445 s each on 16 vCPUs (AMD EPYC).", "relaxations in r²SCAN and then in HSE06, in our DFT code, 3 runs (65 atoms): 247 to 258 s each on 16 vCPUs (AMD EPYC).", "elastic bands in r²SCAN and then in HSE06, with their ends' relaxations, in our DFT code, 3 runs (65 atoms): 1,289 to 2,516 s each on 16 vCPUs (AMD EPYC).", "HSE06 single point, in our DFT code (65 atoms): 216 s on 16 vCPUs (AMD EPYC).", "r²SCAN single points that test a closed shell against spin-polarised states, in our DFT code (217 atoms): 679 s on 32 vCPUs (AMD EPYC).", "r²SCAN and HSE06 single points that test a closed shell against spin-polarised states, in our DFT code, 2 runs (65 atoms): 892 to 1,434 s each on 16 vCPUs (AMD EPYC)."]}